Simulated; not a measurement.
{"formula": "Sc3Zn8Al", "space_group": "R3m", "property": "orbital make-up of the electronic states", "method": {"name": "r²SCAN, with Löwdin's projections of the states", "program": "our DFT code", "known_error": "In our tests on 61 crystals, our DFT code and VASP agreed within 0.05 eV on a centre and 1 point on a share nine times in ten, but another choice of orbitals often changes a share by 10 to 60% of itself, and typically moves a centre by 0.1 eV, or by 0.3 for an early metal's d and 0.7 for a metal's p."}, "notes": ["Our DFT code projects the states on free atoms' orbitals, made orthogonal by Löwdin's method, and our own script averages over energy, so counts and shares are approximate.", "A shell's centre is the mean energy of the middle 80% of its filled states, over all its element's atoms, and its marks are the means around their 10% and 90% points. Its count includes its share of the bonds, so a formally empty shell has one too.", "In our tests against measurement (in arXiv:1505.05245 and arXiv:2007.11150), r²SCAN put the d states of Zn and Cd 1.6 to 3.2 eV too high.", "Energies are from the Fermi level, and states are counted down to −17 eV. A shell may have gaps between its marks, so its centre is a mean and needn't be a level. Weight in a distant band can pull a mark far out, and the centre too.", "Densities of states are of both spins, and are converged to about 5%, except beside narrow peaks and in dips. Those at the Fermi level are averaged over about 0.1 eV, so beside a steep edge they take in its tail.", "The rest of the states lies in shells that aren't named, such as most elements' outer s, or in no orbital, as between the atoms. Most metals' empty p shells aren't projected on, so their neighbours' counts and shares take in part of that weight.", "The d shell of Sc is wide enough to take in part of the neighbours' states, so its weight in the filled states and at the Fermi level can be too high."], "caution": "The crystal's structure or ground state is in some doubt; see the notes after the results.", "values": {"filled_shells": {"Sc 3d": {"electrons_per_atom": 2.2, "centre_eV": -1.68, "lower_mark_eV": -5.8, "upper_mark_eV": -0.2}, "Zn 3d": {"electrons_per_atom": 10.0, "centre_eV": -7.74, "lower_mark_eV": -8.4, "upper_mark_eV": -7.2}, "Al 3p": {"electrons_per_atom": 3.1, "centre_eV": -3.51, "lower_mark_eV": -7.8, "upper_mark_eV": -1.0}}, "states_at_the_fermi_level_per_eV_per_atom": 0.53, "mean_states_per_eV_per_atom_in_ranges_from_the_fermi_level": {"−1.5 to 0 eV": 0.44, "−0.3 to 0 eV": 0.48, "0 to 0.3 eV": 0.68, "0 to 1.5 eV": 0.63}, "shares_at_the_fermi_level_percent": {"Sc 3d": 59, "Al 3p": 4, "Zn 3d": 2, "the rest": 35}, "states_at_the_fermi_level_per_eV_per_atom_of_its_element": {"Sc 3d": 1.25, "Zn 3d": 0.013, "Al 3p": 0.25}}, "structure": {"cell": {"a": 5.175, "c": 25.111}, "sites": [["Sc", "3a", 0, 0, 0], ["Sc", "3a", 0, 0, 0.1258], ["Sc", "3a", 0, 0, 0.5051], ["Zn", "3a", 0, 0, 0.3151], ["Zn", "3a", 0, 0, 0.8136], ["Zn", "9b", 0.1655, 0.8345, 0.3975], ["Zn", "9b", 0.1662, 0.8338, 0.8973], ["Al", "3a", 0, 0, 0.6292]], "relaxed_in": "r²SCAN", "starting_structure": "a calculated one from the Alexandria database"}, "ground_state": {"method": "r²SCAN", "program": "our DFT code", "energy_above_hull_meV_per_atom": 83, "magnetic_order": "ferromagnetic", "kind_of_order_is_decided_in_this_method": false}, "notes_on_the_results": {"notes": ["Within 1.5 eV of the Fermi level the density of states, per eV and atom and averaged over about 0.1 eV, is highest (0.87) at +0.55 eV. It stays above half of that from −0.33 to +1.13 eV. Within 1.5 eV of the Fermi level it is lowest (0.18) at the upper end of that range.", "The remaining notes are on the crystal's structure and ground state.", "The magnetic order is undecided, since a rougher run with opposed spins, which are slight within the atomic spheres, ended near or below parallel spins and wasn't followed up. DFT often gives a metal weak moments that the real one lacks, so this one's may not be real."]}, "run_times": {"this_property": ["Our DFT code, r²SCAN single point with density of states, 3 runs (12 atoms, 15×15×15 k-mesh for the density of states, spin-polarised): from 2.8 min (8×8×8 k-mesh) to 3.3 min (12×12×12 k-mesh) on 16 vCPUs (AMD EPYC), summing to 8.8 min."]}}